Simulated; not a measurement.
{"formula": "C17H19ClN2O3", "space_group": "C2", "property": "band gap", "method": {"name": "HSE06, without phonons or spin–orbit coupling, but for the values that name the coupling", "program": "dft", "known_error": ""}, "notes": ["HSE06's band edges were sought on its k-mesh, at points where the ground state's bands lie at or near their edges, and where its own levels pointed to a narrower gap. So a place that symmetry doesn't fix is usually taken from those bands, and is only rough.", "Coordinates of k are in the reciprocal axes of the conventional cell."], "structure": {"cell": {"a": 14.925, "b": 9.379, "c": 5.316, "beta": 91.89}, "sites": [["C", "2a", 0, 0, 0], ["C", "4c", 0.0269, 0.7755, 0.9], ["C", "4c", 0.0981, 0.9658, 0.6433], ["C", "4c", 0.1061, 0.112, 0.5997], ["C", "4c", 0.1433, 0.8691, 0.4955], ["C", "4c", 0.1596, 0.16, 0.4109], ["C", "4c", 0.189, 0.5251, 0.0563], ["C", "4c", 0.1981, 0.9174, 0.3064], ["C", "4c", 0.2072, 0.0637, 0.265], ["H", "2a", 0, 0.1156, 0], ["H", "4c", 0.0047, 0.3813, 0.1482], ["H", "4c", 0.0509, 0.6869, 0.7922], ["H", "4c", 0.0712, 0.1896, 0.711], ["H", "4c", 0.1373, 0.7554, 0.5258], ["H", "4c", 0.1496, 0.5901, 0.1809], ["H", "4c", 0.1441, 0.4614, 0.9347], ["H", "4c", 0.1646, 0.2732, 0.3744], ["H", "4c", 0.2329, 0.8401, 0.1943], ["H", "4c", 0.2333, 0.4552, 0.1681], ["O", "2a", 0, 0.3194, 0], ["O", "4c", 0.2402, 0.6217, 0.9104], ["N", "4c", 0.0433, 0.9162, 0.8396], ["Cl", "2b", 0, 0.4903, 0.5]], "relaxed_in": "r²SCAN+rVV10", "starting_structure": "a measured one from the Crystallography Open Database"}, "values": {"band_gap_eV": 3.84, "gap_type": "indirect", "valence_top_at": "near k = (0.17, 0, −0.17)", "conduction_bottom_at": "zone-boundary point k = (1, 0, −0.5)", "least_direct_gap_eV": 3.92, "least_direct_gap_at": "zone-boundary point k = (1, 0, −0.5)", "band_gap_with_spin_orbit_eV": 3.84}, "ground_state": {"method": "r²SCAN+rVV10", "program": "dft", "energy_above_hull_meV_per_atom": 210, "band_gap_eV": 3.08, "magnetic_order": "none"}, "notes_on_the_results": {"notes": ["Spin–orbit coupling doesn't change the gap in r²SCAN on this structure, and so is taken not to change HSE06's.", "The remaining notes are on the crystal's structure and ground state.", "Its volume ends 7% smaller than in the measured structure from which it began. The calculation leaves out thermal and zero-point expansion."]}, "run_times": {"this_property": ["HSE06 single point with band energies (42 atoms, 18 k-points, bands at 6 k-points): 20 s on 16 vCPUs (AMD EPYC).", "r²SCAN single point (42 atoms, 30 k-points): 15 s on 4 vCPUs (Intel Xeon).", "r²SCAN single point (42 atoms, 96 k-points): 9 s on 16 vCPUs (AMD EPYC).", "r²SCAN single point with band energies, 2 runs (42 atoms, 30 k-points): 10 s (bands at 63 k-points) and 15 s (bands at 30 k-points) on 16 vCPUs.", "r²SCAN+SOC single point with band energies (42 atoms, 30 k-points, with a search for the band edges over many further k-points): 3.0 min on 16 vCPUs (Intel Xeon).", "Together these used 64 vCPU-minutes.", "Of these, the runs added for a study of the band edges with spin–orbit coupling (methods run: r²SCAN, r²SCAN+SOC) used 58 vCPU-minutes.", "A calculation may also rest on runs that weren't added for it."]}}